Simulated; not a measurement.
{"formula": "KCe2Te4Se2", "space_group": "C2/m", "property": "relaxed structure and formation energy", "method": {"name": "r²SCAN+rVV10", "program": "dft", "known_error": "On compounds with a large volume per atom in our tests, it missed measured formation enthalpies by 0.06 eV per atom and volumes by 1.7% on average. Its competing phases and elements may have used any of our builds. Put on one zero, their energies agreed within 0.13 meV per atom in nine of ten, but about one magnetic run in fifty ended in another state."}, "notes": ["A learned potential took the relaxation's first steps, and DFT finished it. No distortion of lower symmetry was looked for, except any that an order of spins or orbitals brings, so the crystal may be unstable against one.", "The values with spin–orbit coupling rest on a further run, with no atom moved and the spins started along c. All the others leave it out.", "The hull is built from a list of measured and predicted phases of these elements, in the same method. Most of those were relaxed by a learned potential and then loosely by DFT, which in a few left the potential's cell as it was.", "The states at the Fermi level are averaged over about 0.1 eV.", "A label such as Te1 counts that element's sites, in the structure's order.", "The formation energy is relative to bcc K, fcc Ce, trigonal Te and trigonal Se.", "Our list of phases has no other structure of this formula, so none was compared.", "r²SCAN leaves the 4f electron of trivalent Ce at the Fermi level, which can make an insulator a metal. A partly filled 4f shell has several states in r²SCAN, and a calculation can end in one that is up to 0.1 eV per atom above the lowest.", "r²SCAN+rVV10 can give a metal moments that are too large, or that the real one lacks, and can choose the wrong order.", "The moment on Ce is the spin alone, without the orbital moment, which opposes the spin and is usually larger."], "structure": {"cell": {"a": 23.325, "b": 4.392, "c": 5.924, "beta": 103.1}, "sites": [["K", "2a", 0, 0, 0], ["Ce", "4i", 0.1892, 0, 0.6914], ["Te", "4i", 0.389, 0, 0.1205], ["Te", "4i", 0.4066, 0, 0.5967], ["Se", "4i", 0.2269, 0, 0.2338]], "relaxed_in": "r²SCAN+rVV10", "before_relaxation": {"source": "a calculated one, made by putting other elements into a structure from the Materials Project or the Crystallography Open Database and relaxing it with the learned potential PET-OMat", "space_group": "Immm", "cell": {"a": 4.385, "b": 5.996, "c": 23.259}, "sites": [["K", "2a", 0, 0, 0], ["Ce", "4j", 0.5, 0, 0.3106], ["Te", "8l", 0, 0.2434, 0.3915], ["Se", "4i", 0, 0, 0.228]]}}, "values": {"formation_energy_eV_per_atom": -1.379, "energy_above_hull_meV_per_atom": 52, "cohesive_energy_eV_per_atom": 4.16, "band_gap_eV": 0.0, "states_at_fermi_level_per_eV_per_atom": 0.79, "unenhanced_sommerfeld_coefficient_mJ_per_K2_per_mol_of_atoms": 1.86, "density_g_per_cm3": 5.55, "volume_Å3_per_atom": 32.84, "magnetic_order": "antiferromagnetic", "kind_of_order_is_decided_in_this_method": true, "net_moment_μB_per_formula_unit": 0.0, "formation_energy_with_spin_orbit_eV_per_atom": -1.384, "band_gap_with_spin_orbit_eV": 0.0, "states_at_fermi_level_with_spin_orbit_per_eV_per_atom": 0.93, "dimensions_of_bonding": 3, "is_polar": false, "nearest_neighbours_Å": {"Te–Te": 2.76, "Ce–Se": 2.91, "K–Te": 3.59}, "neighbours": {"K": "8 Te at 3.59 Å [distorted KTe₈ cube]", "Ce": "4 Se (2 at 2.91, 1 at 3.03 and 1 at 3.13 Å) and 4 Te (2 at 3.21 and 2 at 3.32 Å)", "Te1": "2 Te at 2.76 and 3.22 Å, 2 Ce at 3.21 Å and 2 K at 3.59 Å", "Te2": "2 Te at 2.76 and 3.22 Å, 2 Ce at 3.32 Å and 2 K at 3.59 Å", "Se": "4 Ce (2 at 2.91, 1 at 3.03 and 1 at 3.13 Å)"}, "lowest_mixture_of_other_formulas": [{"formula": "CeTe2Se", "space_group": "Cmcm", "share_of_atoms": 0.356, "formation_energy_eV_per_atom": -1.357, "structure_is_by_analogy": true}, {"formula": "CeTe3", "space_group": "Cmcm", "share_of_atoms": 0.267, "formation_energy_eV_per_atom": -1.173, "structure_is_from": "the Materials Project"}, {"formula": "KCeSe2", "space_group": "R-3m", "share_of_atoms": 0.267, "formation_energy_eV_per_atom": -2.028, "structure_is_by_analogy": true}, {"formula": "K2Te3", "space_group": "Pnma", "share_of_atoms": 0.111, "formation_energy_eV_per_atom": -0.858, "structure_is_from": "the Materials Project"}], "energy_above_that_mixture_meV_per_atom": 52}, "notes_on_the_results": {"notes": ["The crystal's relaxation began in space group Immm with 9 atoms in the primitive cell, and didn't keep that symmetry.", "Through its 4 Te and 4 Se, Ce shares faces with 2 Ce, edges with 4 Ce, and corners with 2 Ce. That count leaves out K."]}, "run_times": {"relaxation_and_ground_state": ["r²SCAN+rVV10 single point (9 atoms, 36 k-points, spin-polarised): 1.9 min on 4 vCPUs (Intel Xeon).", "r²SCAN+rVV10 single point, 13 runs (spin-polarised): from 43 s (9 atoms, 120 k-points, light settings) to 17 min (9 atoms, 336 k-points) on 16 vCPUs, summing to 51 min.", "r²SCAN+rVV10 single point (18 atoms, 240 k-points, spin-polarised): 11 min on 32 vCPUs (Intel Xeon).", "r²SCAN+rVV10 relaxation, 6 runs (spin-polarised): from 5.8 min (9 atoms, 336 k-points, 7 steps) to 11 min (9 atoms, 200 k-points, 9 steps) on 16 vCPUs (Intel Xeon), summing to 52 min.", "r²SCAN+rVV10 relaxation, 2 runs (18 atoms, spin-polarised): 6.7 min (80 k-points, 3 steps) and 1.9 h (240 k-points, 16 steps) on 32 vCPUs.", "r²SCAN+rVV10 single point (9 atoms, 120 k-points, light settings): 17 s on 4 vCPUs (Intel Xeon).", "r²SCAN+rVV10 single point, 2 runs (18 atoms, 60 k-points, spin-polarised, light settings): 13 to 55 s each on 16 vCPUs (Intel Xeon).", "r²SCAN+rVV10 single point, with its SCF unconverged (18 atoms, 240 k-points, spin-polarised): 13 min on 16 vCPUs (Intel Xeon).", "r²SCAN+rVV10 relaxation, with its SCF unconverged, 2 runs (18 atoms, spin-polarised): 5.8 min (80 k-points) and 8.3 min (240 k-points) on 16 vCPUs (Intel Xeon).", "r²SCAN+rVV10 single point with band energies (18 atoms, 240 k-points, bands at 130 k-points, spin-polarised): 5.2 min on 32 vCPUs (AMD EPYC).", "r²SCAN+rVV10 single point with density of states (18 atoms, 48 k-points, 384-point k-mesh for the density of states, spin-polarised): 1.8 min on 16 vCPUs (AMD EPYC).", "r²SCAN+rVV10+SOC single point with density of states (18 atoms, 48 k-points, 384-point k-mesh for the density of states): 42 min on 16 vCPUs (AMD EPYC).", "Together these used 119 vCPU-hours."]}}